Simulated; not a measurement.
{"formula": "Mg4Te3S", "space_group": "Pmm2", "property": "Seebeck coefficient against doping and temperature", "of": {"carriers": "holes"}, "method": {"name": "Boltzmann equation at a constant relaxation time, on HSE06's bands with spin–orbit coupling, as our own script fitted them to its levels and r²SCAN's", "program": "The DFT code and BoltzTraP2 26.3.1", "known_error": "In our only tests with gaps over 1 eV in r²SCAN, on three oxides and TiCoSb, whose gaps reach 2.2 eV, it fell short of all 14 measured coefficients, typically by a third. Our checks add no k-points between the lines that a note describes, so a value can occasionally be off by several times what they show, above all where many bands cross near an edge, as in a supercell."}, "notes": ["Each mass is that of one parabolic band with as many holes and the same conductivity or Seebeck coefficient.", "While one sign of carrier conducts, the coefficient depends on how the relaxation time changes with energy, and not on its length. The second set of values has scattering in proportion to the density of states, which in doped crystals missed measurements by more, nearly always falling short, and sometimes had the wrong sign.", "The highest power factor is sought among the dopings of 10¹⁷ to 10²¹ per cm³ that give the coefficient the carriers' own sign, and leave the Fermi level within 0.5 eV of the gap.", "Doping only moves the Fermi level in the static crystal's bands, which is crude at 10²¹ per cm³. Phonon drag and polarons are left out, and whether the crystal can be so doped or so heated isn't calculated.", "The remaining notes are on the crystal's structure and ground state.", "The gap in r²SCAN+rVV10 is typically 20 to 30% too narrow, by our tests."], "caution": "Some of these results are doubtful; see the notes after them.", "values": {"net_doping_per_cm3": [1e+18, 1e+19, 1e+20, 1e+21], "seebeck_coefficient_microvolt_per_K": {"300 K": [542, 344, 148, 20], "600 K": [602, 404, 207, 54], "900 K": [646, 448, 252, 93]}, "seebeck_coefficient_with_scattering_by_density_of_states_microvolt_per_K": {"300 K": [527, 329, 136, -22], "600 K": [581, 382, 183, -9], "900 K": [611, 412, 213, 20]}, "seebeck_coefficient_by_axis_microvolt_per_K": {"a": {"300 K": [542, 344, 147, 9], "600 K": [599, 400, 202, 37], "900 K": [637, 439, 242, 74]}, "b": {"300 K": [null, null, null, 153], "600 K": [null, null, null, 224], "900 K": [842, 645, 453, 251]}, "c": {"300 K": [547, 348, 154, 33], "600 K": [613, 414, 218, 58], "900 K": [654, 456, 259, 83]}}, "conductivity_over_relaxation_time_1e18_per_ohm_m_s": {"300 K": [0.038, 0.38, 3.7, 21], "600 K": [0.034, 0.34, 3.3, 20], "900 K": [0.028, 0.28, 2.7, 18]}, "conductivity_over_relaxation_time_by_axis_1e18_per_ohm_m_s": {"a": {"300 K": [0.097, 0.97, 9.4, 47], "600 K": [0.084, 0.84, 8.1, 44], "900 K": [0.069, 0.68, 6.5, 40]}, "b": {"300 K": [null, null, null, 2.6], "600 K": [null, null, null, 4.1], "900 K": [0.0026, 0.026, 0.28, 5.5]}, "c": {"300 K": [0.017, 0.17, 1.7, 13], "600 K": [0.016, 0.16, 1.6, 12], "900 K": [0.014, 0.14, 1.4, 10]}}, "fermi_level_below_the_valence_band_top_eV": {"300 K": [-0.1, -0.04, 0.03, 0.25], "600 K": [-0.26, -0.14, 0.0, 0.23], "900 K": [-0.43, -0.25, -0.06, 0.21]}, "conductivity_mass_in_electron_masses": {"300 K": [0.73, 0.73, 0.75, 1.3], "600 K": [0.83, 0.83, 0.87, 1.4], "900 K": [0.99, 0.99, 1.0, 1.5]}, "seebeck_mass_in_electron_masses": {"300 K": [1.5, 1.4, 1.3, 0.65], "600 K": [1.2, 1.2, 1.1, 0.91], "900 K": [1.1, 1.1, 1.1, 1.1]}, "highest_power_factor_over_relaxation_time_1e10_W_per_m_K2_s": {"300 K": 8.4, "600 K": 14, "900 K": 20}, "doping_at_that_power_factor_per_cm3": {"300 K": 8e+19, "600 K": 1e+20, "900 K": 3e+20}, "seebeck_coefficient_at_that_power_factor_microvolt_per_K": {"300 K": 170, "600 K": 178, "900 K": 174}, "gap_of_these_bands_eV": 2.56}, "structure": {"cell": {"a": 4.413, "b": 8.891, "c": 6.171}, "sites": [["Mg", "1a", 0, 0, 0], ["Mg", "1b", 0, 0.5, 0.0623], ["Mg", "2h", 0.5, 0.2737, 0.4969], ["Te", "1c", 0.5, 0, 0.2703], ["Te", "2g", 0, 0.2645, 0.7666], ["S", "1d", 0.5, 0.5, 0.2635]], "relaxed_in": "r²SCAN+rVV10", "starting_structure": "a calculated one from the Materials Project"}, "ground_state": {"method": "r²SCAN+rVV10", "program": "dft", "energy_above_hull_meV_per_atom": 44, "magnetic_order": "none"}, "notes_on_the_results": {"notes": ["The bands are r²SCAN's, corrected by a fit to HSE06's own levels at 50 k-points. Near the edges the fit misses a point that is left out of it by about 1 meV, on average.", "The bands have a gap of 2.56 eV, against a gap of 2.30 eV in r²SCAN with spin–orbit coupling.", "Within 0.3 eV of their top, the valence bands have maxima at the zone-boundary point k = (0, 0.5, 0) (one valley) and at Γ (one valley, 0.26 eV lower). Here k is in the reciprocal axes of the conventional cell. Valleys with a barrier of under 15 meV between them count as one. Where two bands cross, the interpolation can make the crossing look like a valley.", "The sums count the calculated bands' states within 1.2 eV of the band edges, with BoltzTraP2's limit on the Fermi function's argument (fd._FD_XMAX) set to 60. For the second set, our script finds the mean squared velocity at each energy in bins of 0.005 meV, on up to eight randomly shifted k-meshes.", "BoltzTraP2 interpolated the bands from 449 k-points that symmetry leaves distinct, and misses further points near the edges by about 1 meV. The crystal's lattice planes lie up to 8.9 Å apart, so each k-point near a band edge was put on a line of 12 across the zone, at right angles to those planes. As a check, the sums were repeated with lines of half as many, and with a Fourier series that is smoother from one line to the next, each time with other random shifts. That changes the given tables of Seebeck coefficients and conductivities by 2% or less, with a coefficient's size taken as at least 86 μV/K and at most 500. The values along an axis are null wherever it conducts under 2% as well as the best, since the fit's errors of a few meV can exceed the bands' own dispersion along it.", "The values without an axis are for grains of all orientations side by side. It can conduct under 5% as well along b as it does at best, so the coefficient there is of little use.", "The remaining notes are on the crystal's structure and ground state.", "Another structure of this formula, one from Alexandria in space group Pmn2_1, lies 15 meV per atom below the crystal."]}, "run_times": {"this_property": ["r²SCAN single point, 2 runs (8 atoms): 7 s (36 k-points) and 11 s (144 k-points) on 4 vCPUs (AMD EPYC).", "r²SCAN single point with band energies, 3 runs (8 atoms, 36 k-points): from 6 s (bands at 7 k-points) to 16 s (bands at 79 k-points) on 4 vCPUs (AMD EPYC), summing to 31 s.", "r²SCAN+SOC single point with band energies, 4 runs (8 atoms, 36 k-points): from 10 s (bands at 14 k-points) to 46 s (bands at 85 k-points) on 16 vCPUs (Intel Xeon), summing to 1.7 min.", "r²SCAN+SOC single point with band energies (8 atoms, 36 k-points, bands at 9 k-points): 28 s on 4 vCPUs (Intel Xeon).", "Gaussian-process model of a hybrid's correction to the bands, 3 runs: 2 to 3 s each on 4 vCPUs (AMD EPYC), summing to 7 s.", "HSE06+SOC single point with band energies, 2 runs (8 atoms, 16 k-points, light settings): 87 s (bands at 18 k-points) and 3.2 min (bands at 23 k-points) on 16 vCPUs (Intel Xeon).", "r²SCAN+SOC single point with band energies, 2 runs (8 atoms, 36 k-points): 78 s (bands at 127 k-points) and 80 s (bands at 128 k-points) on 16 vCPUs (Intel Xeon).", "BoltzTraP2, band interpolation and Boltzmann transport, 3 runs (8 atoms, 16 bands): from 23 s (449 irreducible k-points) to 35 s (321 irreducible k-points) on 4 vCPUs (AMD EPYC), summing to 92 s.", "BoltzTraP2, band interpolation and search for valleys (8 atoms, 16 bands, 200 irreducible k-points): 9 s on 4 vCPUs (AMD EPYC).", "Together these used 2.6 vCPU-hours."]}}